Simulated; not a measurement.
{"formula": "Zr2CoNi", "space_group": "P2_1/m", "property": "orbital make-up of the electronic states", "method": {"name": "r²SCAN, with Löwdin's projections of the states", "program": "our DFT code", "known_error": "In our tests on 61 crystals, our DFT code and VASP agreed within 0.05 eV on a centre and 1 point on a share nine times in ten, but another choice of orbitals often changes a share by 10 to 60% of itself, and typically moves a centre by 0.1 eV, or by 0.3 for an early metal's d and 0.7 for a metal's p."}, "notes": ["Our DFT code projects the states on free atoms' orbitals, made orthogonal by Löwdin's method, and our own script averages over energy, so counts and shares are approximate.", "A shell's centre is the mean energy of the middle 80% of its filled states, over all its element's atoms, and its marks are the means around their 10% and 90% points. Its count includes its share of the bonds, so a formally empty shell has one too.", "Energies are from the Fermi level, and states are counted down to −12 eV, or −17 for Zr 4d. A shell may have gaps between its marks, so its centre is a mean and needn't be a level. Weight in a distant band can pull a mark far out, and the centre too.", "Densities of states are of both spins, and are converged to about 5%, except beside narrow peaks and in dips. Those at the Fermi level are averaged over about 0.1 eV, so beside a steep edge they take in its tail.", "The rest of the states lies in shells that aren't named, such as most elements' outer s, or in no orbital, as between the atoms. Most metals' empty p shells aren't projected on, so their neighbours' counts and shares take in part of that weight.", "The remaining notes are on the crystal's structure and ground state.", "r²SCAN puts the magnetic metals Cr, Fe and Co too low in energy beside many of their compounds, so one that has been made can seem unstable, most of all where that element is among its competing phases.", "r²SCAN can give a metal moments that are too large, or that the real one lacks, and can choose the wrong order."], "caution": "The crystal's structure or ground state is in some doubt; see the notes after the results.", "values": {"filled_shells": {"Zr 4d": {"electrons_per_atom": 3.2, "centre_eV": -2.15, "lower_mark_eV": -3.9, "upper_mark_eV": -0.4}, "Co 3d": {"electrons_per_atom": 7.9, "centre_eV": -1.88, "lower_mark_eV": -3.2, "upper_mark_eV": -0.9}, "Ni 3d": {"electrons_per_atom": 8.8, "centre_eV": -2.28, "lower_mark_eV": -3.3, "upper_mark_eV": -1.2}}, "states_at_the_fermi_level_per_eV_per_atom": 0.86, "mean_states_per_eV_per_atom_in_ranges_from_the_fermi_level": {"−1.5 to 0 eV": 1.28, "−0.3 to 0 eV": 0.8, "0 to 0.3 eV": 0.68, "0 to 1.5 eV": 0.84}, "shares_at_the_fermi_level_percent": {"Zr 4d": 55, "Co 3d": 16, "Ni 3d": 11, "the rest": 19}, "states_at_the_fermi_level_per_eV_per_atom_of_its_element": {"Zr 4d": 0.95, "Co 3d": 0.53, "Ni 3d": 0.37}}, "structure": {"cell": {"a": 5.234, "b": 4.103, "c": 6.396, "beta": 107.71}, "sites": [["Zr", "2e", 0.2208, 0.25, 0.433], ["Zr", "2e", 0.2225, 0.25, 0.9291], ["Co", "2e", 0.6732, 0.25, 0.2903], ["Ni", "2e", 0.6672, 0.25, 0.7941]], "relaxed_in": "r²SCAN", "starting_structure": "a calculated one from the Alexandria database"}, "ground_state": {"method": "r²SCAN", "program": "our DFT code", "energy_above_hull_meV_per_atom": 57, "magnetic_order": "antiferromagnetic"}, "notes_on_the_results": {"notes": ["Within 1.5 eV of the Fermi level the density of states, per eV and atom and averaged over about 0.1 eV, is highest (2.58) at −1.40 eV. Within 1.5 eV of the Fermi level it is lowest (0.46) at +0.40 eV.", "The remaining notes are on the crystal's structure and ground state.", "Another structure of this formula, one from the Materials Project in space group Amm2, lies 9 meV per atom below the crystal."]}, "run_times": {"this_property": ["Our DFT code, r²SCAN single point with density of states (8 atoms, 378 k-points, 2,288-point k-mesh for the density of states, spin-polarised): 3.2 min on 16 vCPUs (AMD EPYC)."]}}